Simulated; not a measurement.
{"formula": "Zn0.633Pd0.367S", "space_group": "F-43m", "property": "random alloy", "of": {"alloy": "Zn1-xPdxS", "x": 0.367}, "method": {"name": "r²SCAN on a special quasirandom cell of 60 atoms, at 0 K and without the entropy of mixing", "program": "The DFT code, and icet 4.0 for the arrangement", "known_error": "We have no test on such alloys, and in our tests on eight alloys of two metals, the mixing energy missed the measured or fitted one by 17 meV per atom on average, and by 48 in Cu–Au."}, "notes": ["The distances are means over each shared site's 4 nearest atoms in the structure that is given, and leave out any bond that the cell has formed since."], "caution": "Some of these results are doubtful; see the notes after them.", "values": {"mixing_energy_meV_per_atom": 64.1, "interaction_parameter_eV_per_shared_site": 0.552, "formation_energy_eV_per_atom": -0.604, "net_spin_moment_μB_per_atom": 0.0, "density_g_per_cm3": 4.89, "volume_Å3_per_atom": 19.11, "volume_above_vegards_law_percent": -1.7, "mean_lengths_of_the_given_structures_bonds_Å": {"Zn–S": 2.33, "Pd–S": 2.39}}, "structure": {"cell": {"a": 5.359}, "sites": [[{"Zn": 0.633, "Pd": 0.367}, "4a", 0, 0, 0], ["S", "4c", 0.25, 0.25, 0.25]], "relaxed_in": "r²SCAN", "starting_structure": "one between the relaxed ZnS and PdS, both begun in the structure of ZnS, which is a measured one from the Crystallography Open Database"}, "ground_state": {"method": "r²SCAN", "program": "dft", "energy_above_hull_meV_per_atom": 188}, "notes_on_the_results": {"notes": ["The cell didn't keep the structure that is given, since its atoms lie 0.35 Å (rms) from their sites and it was strained by 6%, so its values are those of a distorted form.", "The cell has no gap in r²SCAN, so HSE06 wasn't run.", "By a learned potential, PdS would distort in this structure and gain 99 meV per atom. Its energy and volume leave that out, while the alloy's cell was free to distort, so the mixing energy may be too low, and the departure from Vegard's law may be the distortion's.", "Among measured and predicted phases the hull is of ZnS (F-43m) and PdS (P4_2/m), and lies 124 meV per atom below the end members in this structure, from which the mixing energy is taken.", "The mixing energy takes the end members on the cell's own k-points, and would be 64.0 meV per atom with them on their usual meshes. In our tests on small cells of metals, the k-points left errors of up to 4 meV per atom in the mixing energy.", "Neither end member was found to have moments, and the cell was started with parallel spins on Pd. Another cell, which was started without spin, gave a mixing energy of 64.1 meV per atom, at x = 0.367. No other start was tried, so a lower state may exist.", "The cell ended with next to no moment.", "Two Pd atoms in the cell lie only 2.77 Å apart, against 3.37 for the nearest two of Zn, so its values may be those of bonded pairs.", "The structure is the supercell's average, in ZnS's symmetry, and the atoms lie up to 0.70 Å from its sites. A learned potential took the relaxation's first steps, and DFT finished it.", "The formation energy is relative to hcp Zn, fcc Pd (ferromagnetic in r²SCAN, unlike the real metal; the moments lower that metal by about 10 meV per Pd atom) and orthorhombic S₈."]}, "run_times": {"this_property": ["r²SCAN single point, 2 runs (2 atoms): 5 s (6×6×6 k-mesh, spin-polarised) and 5 s (1,024 k-points) on 4 vCPUs (Intel Xeon).", "r²SCAN relaxation (2 atoms, 6×6×6 k-mesh, 4 steps): 4 s on 4 vCPUs (Intel Xeon).", "r²SCAN single point with band energies, 2 runs (2 atoms, 6×6×6 k-mesh): 4 s (bands at 2 k-points) and 5 s (bands at 68 k-points) on 4 vCPUs (Intel Xeon).", "The learned potential PET-MAD, first guess at the structure, which DFT may not use (2 atoms): 9 s on 4 vCPUs (AMD EPYC).", "r²SCAN single point, 11 runs: from 4 s (2 atoms, 12×12×12 k-mesh, light settings) to 23 s (2 atoms, 2,880 k-points) on 4 vCPUs, summing to 1.8 min.", "r²SCAN single point, 2 runs (60 atoms, 96 k-points): 2.6 to 2.7 min each on 16 vCPUs (AMD EPYC).", "r²SCAN relaxation, 4 runs (2 atoms): from 5 s (1,024 k-points, 2 steps) to 13 s (5,488 k-points, 5 steps) on 4 vCPUs (AMD EPYC), summing to 34 s.", "r²SCAN relaxation, 3 runs (60 atoms, 48 k-points): from 3.8 min (7 steps) to 8.4 min (spin-polarised, 6 steps) on 16 vCPUs (AMD EPYC), summing to 18 min.", "r²SCAN single point with band energies (2 atoms, 10×10×10 k-mesh, bands at 177 k-points): 7 s on 4 vCPUs (Intel Xeon).", "r²SCAN single point with band energies, 2 runs (60 atoms, 48 k-points): 3.1 min (bands at 55 k-points) and 5.5 min (bands at 156 k-points) on 16 vCPUs (AMD EPYC).", "The learned potential PET-OMat, relaxations of the shaken end members, with the choice of their supercell (60 atoms): 1.8 min on 4 vCPUs (AMD EPYC).", "icet and the learned potential PET-OMat, search for a special quasirandom structure, and its relaxation to start DFT from (60 atoms): 60 s on 4 vCPUs (AMD EPYC).", "r²SCAN relaxation, unconverged (60 atoms, 48 k-points, spin-polarised, 6 steps): 12 min on 16 vCPUs (AMD EPYC).", "Together these used 12 vCPU-hours.", "Its runs, timed or not, include those on its pure end members."]}}